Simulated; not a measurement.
{"formula": "CoNiPt2", "space_group": "P4/mmm", "property": "orbital make-up of the electronic states", "method": {"name": "r²SCAN, with Löwdin's projections of the states", "program": "our DFT code", "known_error": "In our tests on 61 crystals, our DFT code and VASP agreed within 0.05 eV on a centre and 1 point on a share nine times in ten, but another choice of orbitals often changes a share by 10 to 60% of itself, and typically moves a centre by 0.1 eV, or by 0.3 for an early metal's d and 0.7 for a metal's p."}, "notes": ["Our DFT code projects the states on free atoms' orbitals, made orthogonal by Löwdin's method, and our own script averages over energy, so counts and shares are approximate.", "A shell's centre is the mean energy of the middle 80% of its filled states, over all its element's atoms, and its marks are the means around their 10% and 90% points. Its count includes its share of the bonds, so a formally empty shell has one too.", "Energies are from the Fermi level, and states are counted down to −12 eV. A shell may have gaps between its marks, so its centre is a mean and needn't be a level. Weight in a distant band can pull a mark far out, and the centre too.", "Densities of states are of both spins, and are converged to about 5%, except beside narrow peaks and in dips. Those at the Fermi level are averaged over about 0.1 eV, so beside a steep edge they take in its tail.", "The rest of the states lies in shells that aren't named, such as most elements' outer s, or in no orbital, as between the atoms. Most metals' empty p shells aren't projected on, so their neighbours' counts and shares take in part of that weight.", "These states are calculated without spin–orbit coupling, which would split Pt 5d.", "The remaining notes are on the crystal's structure and ground state.", "r²SCAN can give a metal moments that are too large, or that the real one lacks, and can choose the wrong order."], "values": {"filled_shells": {"Co 3d": {"electrons_per_atom": 7.6, "centre_eV": -2.74, "lower_mark_eV": -5.2, "upper_mark_eV": -0.6}, "Ni 3d": {"electrons_per_atom": 8.7, "centre_eV": -2.13, "lower_mark_eV": -4.4, "upper_mark_eV": -0.7}, "Pt 5d": {"electrons_per_atom": 9.0, "centre_eV": -3.73, "lower_mark_eV": -6.1, "upper_mark_eV": -1.1}}, "states_at_the_fermi_level_per_eV_per_atom": 0.72, "mean_states_per_eV_per_atom_in_ranges_from_the_fermi_level": {"−1.5 to 0 eV": 1.41, "−0.3 to 0 eV": 0.87, "0 to 0.3 eV": 0.66, "0 to 1.5 eV": 0.75}, "shares_at_the_fermi_level_percent": {"Ni 3d": 30, "Pt 5d": 29, "Co 3d": 28, "the rest": 12}, "states_at_the_fermi_level_per_eV_per_atom_of_its_element": {"Co 3d": 0.82, "Ni 3d": 0.86, "Pt 5d": 0.43}}, "structure": {"cell": {"a": 3.833, "c": 3.624}, "sites": [["Co", "1a", 0, 0, 0], ["Ni", "1c", 0.5, 0.5, 0], ["Pt", "2e", 0, 0.5, 0.5]], "relaxed_in": "r²SCAN", "starting_structure": "a calculated one from the Alexandria database"}, "ground_state": {"method": "r²SCAN", "program": "our DFT code", "energy_above_hull_meV_per_atom": 0, "magnetic_order": "ferromagnetic"}, "notes_on_the_results": {"notes": ["Within 1.5 eV of the Fermi level the density of states, per eV and atom and averaged over about 0.1 eV, is highest (2.08) at −1.45 eV. Within 1.5 eV of the Fermi level it is lowest (0.42) at the upper end of that range."]}, "run_times": {"this_property": ["Our DFT code, r²SCAN single point with density of states (4 atoms, 810 k-points, 5,202-point k-mesh for the density of states, spin-polarised): 63 s on 4 vCPUs (AMD EPYC)."]}}